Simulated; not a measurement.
{"formula": "Mg(ClO4)2", "space_group": "P2_1/c", "property": "elastic stiffness", "method": {"name": "r²SCAN, from the stresses under strains of about 1% with the atoms relaxed, at 0 K", "program": "dft", "known_error": "In our tests of r²SCAN on semiconductors and insulators without moments, the bulk modulus was typically 6% from the measured one (167 crystals), and the shear modulus 4%, mostly too high (57)."}, "notes": ["The constants are the independent ones, in Voigt's notation, with x along a and y in the plane of a and b.", "The first three moduli are a polycrystal's, as Hill's means of Reuss's and Voigt's bounds, and they give the sound speeds and the Debye temperature. The hydrostatic bulk modulus is a single crystal's, in the limit of zero pressure. The minimum conductivity is Cahill's estimate of what vibrations alone would carry in the same solid fully disordered, at high temperature, and isn't the crystal's.", "An elastically stable crystal can still have unstable vibrations.", "The remaining notes are on the crystal's structure and ground state.", "The gap in r²SCAN is typically 20 to 30% too narrow, by our tests."], "structure": {"cell": {"a": 4.874, "b": 8.482, "c": 7.865, "beta": 119.54}, "sites": [["Mg", "2a", 0, 0, 0], ["Cl", "4e", 0.308, 0.1705, 0.7491], ["O", "4e", 0.0621, 0.1199, 0.7906], ["O", "4e", 0.2765, 0.1606, 0.2158], ["O", "4e", 0.2882, 0.09, 0.5865], ["O", "4e", 0.388, 0.6441, 0.5749]], "relaxed_in": "r²SCAN", "starting_structure": "a measured one from the Crystallography Open Database"}, "values": {"bulk_modulus_GPa": 35.0, "shear_modulus_GPa": 22.1, "young_modulus_GPa": 54.7, "poisson_ratio": 0.24, "elastically_stable": true, "elastic_constants_GPa": {"C11": 62.7, "C12": 28.1, "C13": 12.7, "C22": 89.6, "C23": 31.0, "C33": 44.8, "C44": 30.2, "C55": 18.8, "C66": 28.0, "C15": 4.0, "C25": 8.8, "C35": -2.9, "C46": 5.1}, "density_g_per_cm3": 2.62, "hydrostatic_bulk_modulus_GPa": 32.1, "bulk_modulus_bounds_GPa": [32.1, 37.9], "shear_modulus_bounds_GPa": [20.4, 23.8], "universal_anisotropy_index": 1.0, "bulk_over_shear_modulus": 1.58, "young_moduli_along_x_y_z_GPa": [53.4, 57.2, 31.9], "linear_compressibilities_along_x_y_z_per_TPa": [11.7, 1.24, 18.1], "longitudinal_sound_speed_km_per_s": 4.96, "transverse_sound_speed_km_per_s": 2.9, "mean_sound_speed_km_per_s": 3.22, "debye_temperature_K": 409, "minimum_lattice_thermal_conductivity_W_per_m_K": 1.1}, "measured": ["Measured: density 2.6 g/cm³ (anhydrous)."], "ground_state": {"method": "r²SCAN", "program": "dft", "energy_above_hull_meV_per_atom": 83, "magnetic_order": "none"}, "run_times": {"this_property": ["r²SCAN relaxation in a fixed cell for the elastic constants, 9 runs (22 atoms, 72 k-points): from 12 s (4 steps) to 25 s (7 steps) on 16 vCPUs (AMD EPYC), summing to 2.8 min."]}}